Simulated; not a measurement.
{"formula": "CdTiTeO6", "space_group": "P-31c", "property": "spin–orbit splittings at the band edges", "method": {"name": "r²SCAN with spin–orbit coupling", "program": "dft", "known_error": "In our tests on 11 semiconductors with no atom heavier than tellurium, r²SCAN's split-off energies were typically 5% under the measured ones (in Carrier and Wei, arXiv:cond-mat/0403409), while its gaps are usually too narrow, and its spin splittings have had only one test against measurement (Sakano et al., arXiv:1205.3005)."}, "notes": ["The bands, and so the gap, were made self-consistent with spin–orbit coupling, with no atom moved.", "The crystal has an inversion, which with time reversal keeps every level twofold, so no band's spins are split.", "Coordinates of k are in the reciprocal axes of the conventional cell.", "The remaining notes are on the crystal's structure and ground state.", "The gap in r²SCAN is typically 20 to 30% too narrow, by our tests."], "structure": {"cell": {"a": 5.162, "c": 9.61}, "sites": [["Cd", "2b", 0, 0, 0], ["Ti", "2c", "1/3", "2/3", 0.25], ["Te", "2d", "2/3", "1/3", 0.25], ["O", "12i", 0.0059, 0.3727, 0.6401]], "relaxed_in": "r²SCAN", "starting_structure": "a calculated one from the Alexandria database"}, "values": {"r²SCAN_gap_without_the_coupling_eV": 2.81, "r²SCAN_gap_with_the_coupling_eV": 2.81, "valence_top_at": "near k = (0.51, −0.01, 0.01)", "conduction_bottom_at": "Γ", "valence_spin_splitting_meV": 0, "valence_spin_splitting_coefficient_α_eV_Å": 0, "conduction_spin_splitting_meV": 0, "conduction_spin_splitting_coefficient_α_eV_Å": 0}, "ground_state": {"method": "r²SCAN", "program": "dft", "energy_above_hull_meV_per_atom": 0, "magnetic_order": "none"}, "notes_on_the_results": {"notes": ["Without the coupling, neither edge is a threefold level that lies clear of the other bands, so no split-off energy is given."]}, "run_times": {"this_property": ["r²SCAN+SOC single point with band energies (18 atoms, 48 k-points, with a search for the band edges over many further k-points): 13 s on 16 vCPUs (Intel Xeon)."]}}